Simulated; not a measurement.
{"material": "amorphous SiO₂/largely crystalline HfO₂ with an oxide layer of C, at 10.9×10¹⁴ cations/cm²", "family": "thinner and thicker dipole layers between amorphous silica and largely crystalline hafnia", "design": {"dopant": "C", "codopant": null, "share": 50, "cations": 12}, "added_cations_1e14_per_cm2": {"C": 10.88}, "method": "Learned potentials made this structure. NEP89 quenched the two films, and PET-MAD relaxed them, and then, with every mass set to 25 u, melted the middle of the stack at 5000 K, held it at 3200 K for 4.5 ps, cooled it to 1400 K in 9 ps and then to 100 K, and relaxed it. r²SCAN at 500 eV (PAW, Γ point, dipole correction) then relaxed it for up to 12 steps, towards 0.12 eV/Å. Atoms tagged 0 stayed where the potentials put them, and those tagged 2 moved as one body. The undoped stacks' and crystalline oxides' values were calculated beforehand in the DFT code, with the same PAW files. A threshold shift is the vacuum step of a blank, which is the same stack with a layer of HfO₂, less this stack's. In trials with C alone, at eight cations a cell, no chain of bonds joined the silica to the hafnia in 12 of 16 cells. The shift of such a cell is that of two separate faces with the oxide between them, and not of a bonded gate stack. About half of the carbon was free CO₂. The blank's layer has as many cations as this one. What HSE06 adds to the blank is taken from a blank with eight. No cell was tested for whether bonds still join the silica to the hafnia.", "check_against_measurements": "At this dose the method failed its check. With La, Al and Y, mean shifts from the blank were 0.37 V off, where predicting no shift gives 0.29, though the three came out in the measured order. From the stack with no layer, which wasn't the check's zero, they were 0.20 V off. The measured values were interpolated or scaled from other doses, and the other elements and quantities are unchecked at this one. No measured shift was compared for C.", "limits": "There is no silicon channel, gate metal or fixed charge, and the layer was put at the interface by hand. The potentials have no explicit long-range electrostatics. PET-MAD's energies favour large dipoles more than r²SCAN's do, so it probably exaggerates differences between layers. The slab's free faces can set its gap. The melt's height is fixed by an assumed volume for each oxide, which the added thickness mostly repeats.", "note": "This is one small glass. Its step scatters from glass to glass by 0.6 to 1.2 V, depending on the layer, so only the mean of many is a prediction. A state's shares are as the DFT code divides it among the atoms, and another division would give other shares.", "zero_of_the_shifts": "The blank only adds HfO₂ to HfO₂, which should shift nothing, yet its vacuum step lies 0.41 ± 0.05 V from that of the stack with no layer, for an unknown cause. So the zero of these shifts is unsure by about that much, and those from the blank were mostly more negative than the measured ones.", "r2SCAN": {"vacuum_step_hafnia_less_silica_eV": 0.965, "slab_gap_eV": 3.065, "highest_filled_state_shares": {"Si": 0.0, "O": 0.95, "Hf": 0.05, "C": 0.0}, "lowest_empty_state_shares": {"Si": 0.0, "O": 0.36, "Hf": 0.04, "C": 0.6}, "threshold_shift_V": -3.041, "largest_force_left_eV_per_angstrom": 1.299, "dopants": {"C": {"effective_coordination_number": 1.92, "oxygen_bond_angstrom": 1.156, "share_of_its_oxygens_on_Si": 0.0, "share_of_its_oxygens_on_Hf": 0.04}}, "Si_O_Si_bridges": 47, "oxygens_on_one_Si": 1, "O_O_bonds": 1}, "structure_from_the_learned_potentials": {"cell_angstrom": [10.5, 10.5, 32.0], "elements": "Si Si Si O O Si O Si O O O O O Si O Si O Si O O O Si O O Si O O O O O Si Si Si O Si Si O Si O O O O Si O Si O O O O O Si Si O O O Si Si O O O Si O O Si O O O O O O O O Hf O O O Hf O O O O O O O O O O O Hf Hf O O O O Hf O Hf Hf Hf Hf Hf O O O O Hf O Hf O Hf Hf O O O O Hf O O Hf O Hf Hf Hf O O Hf Hf O Hf Hf O O O O Hf O O O O O O O O O O C O O O O O O C O O O O O C O O C O C O O O O C C O O O O C C C O C C", "tags": "100000100111101010100010000011111100110000011010001111111110111101101000122212212212222111111221112121211212122211211122211221112212212111221221111111111111111111111111111111111111", "positions_angstrom": [[4.277, 6.186, 11.808], [4.351, 6.326, 8.735], [2.448, 8.462, 7.886], [2.838, 4.144, 6.046], [7.627, 9.33, 5.188], [5.653, 1.527, 7.636], [5.19, 0.697, 8.894], [7.677, 0.293, 5.883], [6.146, 0.677, 6.316], [0.586, 4.233, 12.42], [8.195, 7.489, 12.135], [3.883, 6.34, 10.258], [3.779, 7.597, 12.502], [7.079, 5.138, 5.988], [7.05, 9.193, 10.581], [1.261, 4.443, 6.296], [2.062, 3.989, 10.289], [0.442, 7.311, 6.237], [4.506, 9.514, 10.67], [1.574, 8.473, 6.503], [0.241, 3.421, 5.495], [9.214, 2.897, 5.811], [8.425, 4.88, 12.045], [8.537, 1.519, 5.152], [8.112, 7.9, 5.818], [5.745, 7.101, 8.577], [7.882, 7.853, 7.439], [10.353, 6.924, 7.688], [9.945, 3.859, 10.081], [9.036, 10.108, 11.86], [0.155, 7.463, 9.207], [8.509, 8.755, 11.142], [7.522, 6.124, 11.525], [0.597, 6.127, 9.984], [7.291, 6.694, 8.428], [4.309, 4.074, 6.725], [5.514, 9.567, 12.825], [6.16, 10.258, 11.446], [3.362, 9.729, 8.234], [4.557, 2.524, 7.037], [8.149, 4.062, 5.427], [8.451, 0.153, 7.301], [8.473, 1.536, 8.169], [9.508, 8.306, 9.953], [3.908, 0.016, 9.494], [7.405, 5.312, 7.58], [1.424, 8.459, 9.144], [3.285, 7.091, 7.8], [7.002, 2.208, 8.239], [9.685, 7.836, 5.384], [4.041, 9.169, 12.275], [9.637, 3.851, 11.689], [7.771, 6.285, 9.915], [3.317, 4.992, 12.393], [9.181, 2.336, 12.045], [9.558, 1.005, 11.181], [2.212, 1.007, 11.672], [9.101, 1.139, 9.629], [0.662, 0.847, 11.352], [4.376, 4.826, 8.159], [2.141, 3.94, 11.917], [5.917, 5.983, 11.908], [2.531, 2.427, 12.398], [0.774, 4.583, 9.492], [0.984, 4.418, 7.916], [2.903, 1.018, 10.201], [2.832, 10.223, 12.519], [9.368, 2.627, 7.409], [0.35, 0.086, 20.821], [7.318, 6.586, 5.254], [1.026, 5.926, 5.658], [5.529, 4.662, 5.799], [1.332, 9.864, 22.607], [3.782, 6.372, 25.025], [6.27, 1.126, 26.785], [3.783, 9.872, 25.027], [6.56, 2.895, 22.696], [6.312, 6.373, 24.828], [1.065, 6.368, 24.849], [5.16, 4.62, 23.171], [6.269, 4.624, 26.782], [3.47, 1.119, 26.845], [5.155, 1.131, 23.168], [8.71, 8.12, 26.848], [1.024, 4.619, 26.805], [6.27, 8.129, 26.778], [9.039, 2.866, 25.033], [2.544, 1.588, 15.966], [6.655, 9.868, 22.703], [3.94, 8.107, 21.546], [5.158, 8.107, 23.171], [10.407, 4.617, 23.194], [5.218, 6.357, 21.21], [6.312, 9.879, 24.824], [2.321, 6.37, 26.428], [2.881, 9.868, 21.173], [1.339, 6.368, 22.698], [9.165, 4.617, 21.57], [10.157, 1.117, 25.328], [9.141, 1.257, 21.539], [7.562, 9.871, 26.413], [2.762, 6.365, 21.19], [1.066, 9.871, 24.847], [5.226, 2.887, 21.206], [2.431, 4.61, 22.982], [2.321, 2.868, 26.428], [7.979, 6.315, 21.152], [10.154, 4.617, 25.331], [7.676, 8.079, 22.947], [7.562, 6.37, 26.415], [2.321, 9.87, 26.429], [9.039, 9.868, 25.031], [10.384, 8.15, 23.161], [2.44, 1.096, 22.957], [6.314, 2.869, 24.825], [1.34, 2.856, 22.696], [2.771, 2.853, 21.182], [7.669, 1.16, 22.957], [7.562, 2.867, 26.414], [3.47, 8.12, 26.844], [4.901, 4.622, 25.309], [3.899, 4.619, 21.564], [6.559, 6.348, 22.693], [1.066, 2.864, 24.846], [3.785, 2.871, 25.029], [9.151, 7.987, 21.531], [3.94, 1.119, 21.554], [4.7, 1.304, 15.166], [4.9, 8.124, 25.307], [4.902, 1.122, 25.308], [2.441, 8.128, 22.95], [1.025, 8.121, 26.805], [8.708, 4.617, 26.846], [7.576, 3.19, 14.659], [10.155, 8.12, 25.33], [7.7, 4.622, 23.0], [10.388, 1.096, 23.161], [6.13, 7.527, 14.915], [1.026, 1.121, 26.805], [8.712, 1.116, 26.847], [10.463, 2.926, 21.224], [9.04, 6.369, 25.036], [3.468, 4.621, 26.843], [8.279, 9.877, 21.273], [10.457, 6.316, 21.228], [7.169, 8.044, 14.896], [0.904, 9.792, 14.769], [0.543, 6.918, 13.843], [7.975, 2.923, 21.164], [3.43, 9.379, 17.259], [0.343, 9.123, 20.774], [7.66, 0.876, 14.785], [4.02, 4.644, 19.12], [3.964, 8.04, 19.072], [7.241, 5.669, 17.612], [6.815, 9.651, 18.105], [9.03, 1.268, 19.074], [3.296, 4.425, 15.254], [0.514, 9.19, 15.676], [0.278, 1.063, 17.571], [6.352, 1.265, 11.406], [7.605, 2.031, 14.697], [0.101, 5.346, 15.49], [5.36, 1.738, 18.605], [8.848, 4.629, 18.921], [4.457, 1.167, 19.075], [0.141, 8.579, 16.593], [3.152, 6.613, 16.003], [8.042, 5.156, 18.265], [3.614, 1.45, 15.547], [4.09, 4.634, 18.004], [6.23, 2.305, 18.111], [5.347, 9.855, 21.215], [8.374, 8.195, 19.008], [3.688, 8.716, 18.161], [9.924, 1.164, 18.332], [3.231, 5.521, 15.617], [8.216, 8.538, 14.915], [0.308, 6.128, 14.657], [7.591, 8.931, 18.565]]}, "structure_after_r2SCAN": {"cell_angstrom": [10.5, 10.5, 32.0], "elements": "Si Si Si O O Si O Si O O O O O Si O Si O Si O O O Si O O Si O O O O O Si Si Si O Si Si O Si O O O O Si O Si O O O O O Si Si O O O Si Si O O O Si O O Si O O O O O O O O Hf O O O Hf O O O O O O O O O O O Hf Hf O O O O Hf O Hf Hf Hf Hf Hf O O O O Hf O Hf O Hf Hf O O O O Hf O O Hf O Hf Hf Hf O O Hf Hf O Hf Hf O O O O Hf O O O O O O O O O O C O O O O O O C O O O O O C O O C O C O O O O C C O O O O C C C O C C", "tags": "100000100111101010100010000011111100110000011010001111111110111101101000122212212212222111111221112121211212122211211122211221112212212111221221111111111111111111111111111111111111", "positions_angstrom": [[4.269, 6.162, 11.813], [4.351, 6.326, 8.735], [2.448, 8.462, 7.886], [2.838, 4.144, 6.046], [7.627, 9.33, 5.188], [5.653, 1.527, 7.636], [5.195, 0.692, 8.893], [7.677, 0.293, 5.883], [6.146, 0.677, 6.316], [0.579, 4.244, 12.405], [8.214, 7.471, 12.162], [3.888, 6.33, 10.259], [3.736, 7.571, 12.489], [7.079, 5.138, 5.988], [7.034, 9.147, 10.635], [1.261, 4.443, 6.296], [2.055, 3.967, 10.287], [0.442, 7.311, 6.237], [4.499, 9.504, 10.678], [1.574, 8.473, 6.503], [0.241, 3.421, 5.495], [9.214, 2.897, 5.811], [8.422, 4.873, 12.03], [8.537, 1.519, 5.152], [8.112, 7.9, 5.818], [5.745, 7.101, 8.577], [7.882, 7.853, 7.439], [10.353, 6.924, 7.688], [9.939, 3.854, 10.07], [9.042, 10.098, 11.86], [0.157, 7.454, 9.212], [8.515, 8.737, 11.165], [7.517, 6.121, 11.533], [0.601, 6.119, 9.985], [7.291, 6.694, 8.428], [4.309, 4.074, 6.725], [5.448, 9.548, 12.852], [6.134, 10.213, 11.484], [3.362, 9.729, 8.234], [4.557, 2.524, 7.037], [8.149, 4.062, 5.427], [8.451, 0.153, 7.301], [8.473, 1.536, 8.169], [9.507, 8.289, 9.966], [3.917, 0.012, 9.495], [7.405, 5.312, 7.58], [1.426, 8.45, 9.144], [3.285, 7.091, 7.8], [7.002, 2.208, 8.239], [9.685, 7.836, 5.384], [3.989, 9.143, 12.276], [9.634, 3.85, 11.681], [7.762, 6.297, 9.921], [3.323, 4.956, 12.383], [9.176, 2.335, 12.033], [9.541, 1.0, 11.177], [2.182, 0.993, 11.663], [9.073, 1.13, 9.628], [0.649, 0.851, 11.276], [4.376, 4.826, 8.159], [2.132, 3.925, 11.918], [5.913, 6.0, 11.92], [2.503, 2.406, 12.396], [0.774, 4.573, 9.493], [0.984, 4.418, 7.916], [2.918, 1.006, 10.213], [2.767, 10.184, 12.498], [9.368, 2.627, 7.409], [0.299, 0.541, 20.812], [7.318, 6.586, 5.254], [1.026, 5.926, 5.658], [5.529, 4.662, 5.799], [1.285, 10.315, 22.613], [3.748, 6.822, 25.028], [6.235, 1.576, 26.787], [3.748, 10.321, 25.03], [6.52, 3.346, 22.698], [6.278, 6.822, 24.83], [1.03, 6.818, 24.851], [5.131, 5.071, 23.158], [6.234, 5.073, 26.784], [3.436, 1.568, 26.848], [5.125, 1.588, 23.157], [8.675, 8.57, 26.85], [0.99, 5.068, 26.807], [6.235, 8.578, 26.78], [9.005, 3.315, 25.036], [2.278, 2.432, 15.664], [6.614, 10.316, 22.704], [3.898, 8.564, 21.566], [5.132, 8.556, 23.162], [10.387, 5.062, 23.192], [5.172, 6.812, 21.193], [6.277, 10.329, 24.826], [2.287, 6.819, 26.431], [2.833, 10.324, 21.166], [1.302, 6.823, 22.71], [9.133, 5.065, 21.598], [10.122, 1.567, 25.33], [9.094, 1.699, 21.558], [7.528, 10.32, 26.415], [2.712, 6.82, 21.187], [1.032, 10.32, 24.85], [5.186, 3.346, 21.187], [2.402, 5.064, 22.984], [2.287, 3.317, 26.43], [7.932, 6.766, 21.128], [10.12, 5.066, 25.333], [7.645, 8.526, 22.946], [7.528, 6.82, 26.417], [2.287, 10.319, 26.431], [9.004, 10.318, 25.034], [10.356, 8.611, 23.158], [2.404, 1.546, 22.958], [6.28, 3.318, 24.828], [1.301, 3.31, 22.707], [2.723, 3.31, 21.18], [7.634, 1.608, 22.962], [7.528, 3.316, 26.416], [3.435, 8.569, 26.847], [4.866, 5.071, 25.311], [3.854, 5.07, 21.569], [6.518, 6.8, 22.688], [1.032, 3.313, 24.848], [3.75, 3.32, 25.032], [9.112, 8.437, 21.545], [3.889, 1.569, 21.57], [4.438, 1.753, 15.141], [4.865, 8.573, 25.309], [4.867, 1.571, 25.31], [2.41, 8.589, 22.955], [0.991, 8.57, 26.808], [8.674, 5.066, 26.848], [6.946, 3.219, 14.088], [10.121, 8.569, 25.333], [7.67, 5.078, 23.002], [10.354, 1.536, 23.159], [5.416, 7.342, 15.145], [0.991, 1.571, 26.808], [8.677, 1.566, 26.849], [10.425, 3.368, 21.229], [9.005, 6.819, 25.038], [3.434, 5.071, 26.846], [8.227, 10.324, 21.255], [10.418, 6.766, 21.245], [6.472, 7.796, 15.305], [0.262, 11.196, 14.284], [0.45, 7.889, 13.446], [7.935, 3.371, 21.162], [2.998, 10.122, 17.548], [0.297, 9.574, 20.773], [7.466, 0.989, 14.432], [3.974, 5.268, 19.088], [3.825, 8.577, 19.058], [7.16, 6.096, 17.976], [6.778, 9.891, 18.184], [9.125, 1.734, 19.009], [2.801, 5.414, 15.238], [-0.067, 10.482, 15.131], [0.681, 1.64, 17.956], [6.339, 1.218, 11.418], [7.199, 2.099, 14.236], [-0.566, 6.338, 14.847], [5.363, 2.287, 18.764], [8.98, 5.113, 19.028], [4.415, 1.684, 19.095], [-0.386, 9.759, 15.979], [2.442, 7.514, 16.16], [8.059, 5.618, 18.523], [3.356, 2.095, 15.399], [4.053, 5.438, 17.98], [6.279, 2.856, 18.352], [5.302, 10.308, 21.213], [8.588, 8.652, 18.947], [3.4, 9.369, 18.318], [10.163, 1.675, 18.498], [2.63, 6.462, 15.704], [7.524, 8.245, 15.468], [-0.068, 7.114, 14.143], [7.682, 9.288, 18.583]]}, "run_times": ["melt and quench of 2 cells with the learned potential PET-MAD, 64 runs (180 atoms): 2,877 to 6,051 s each on 4 vCPUs (AMD EPYC, Intel Xeon).", "r²SCAN relaxation, 117 runs (180 atoms): 285 to 1,718 s each on 16 vCPUs (AMD EPYC, Intel Xeon).", "HSE06 single point, 3 runs (180 atoms): 545 to 676 s each on 16 vCPUs (AMD EPYC).", "r²SCAN relaxation, 4 runs (180 atoms): 902 to 1,943 s each on 16 vCPUs (AMD EPYC, Intel Xeon)."]}